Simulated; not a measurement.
{"formula": "C10H13ClN4O3", "space_group": "P-1", "property": "Bader charges", "method": {"name": "r²SCAN+rVV10, with Bader's analysis of the density", "program": "our DFT code", "known_error": "In our tests on over 100 crystals, our DFT code's and VASP's mean charges of an element differed by 0.01 e in the median, and by about 0.3 e at most, in perchlorates, where our DFT code's match a calculation with all the electrons."}, "notes": ["Sites are numbered by element in the order of the structure's list, and are given only where an element's atoms differ by 0.05 e or more.", "A Bader charge is not an oxidation state: in a salt it's usually smaller, and in an alloy it also counts how the atoms share the space.", "Our own script averages the atoms' charges, and gives any maximum of the density on a bond between two like atoms of a non-metal or metalloid to those atoms.", "The remaining notes are on the crystal's structure and ground state.", "In a crystal of molecules, the gap in r²SCAN+rVV10 was typically 35 to 45% narrower than by G₀W₀ in our tests."], "values": {"mean_charges_e": {"C": 0.74, "H": 0.14, "O": -1.25, "N": -1.3, "Cl": -0.32}, "charges_of_unlike_sites_e": {"C1": 0.37, "C2": 0.36, "C3": 0.09, "C4": 1.99, "C5": 1.49, "C6": 0.33, "C7": 1.35, "C8": 0.35, "C9": 0.04, "C10": 1.06, "H1": 0.1, "H2": 0.07, "H3": 0.04, "H4": 0.1, "H5": 0.04, "H6": 0.05, "H7": 0.54, "H8": 0.07, "H9": 0.08, "H10": 0.1, "H11": 0.1, "H12": 0.49, "H13": 0.06, "N1": -1.27, "N2": -1.32, "N3": -1.29, "N4": -1.33}, "mean_basin_volumes_Å3": {"C": 7.1, "H": 5.3, "O": 16.4, "N": 11.9, "Cl": 32.1}}, "structure": {"cell": {"a": 4.856, "b": 9.371, "c": 12.875, "alpha": 68.05, "beta": 85.39, "gamma": 86.14}, "sites": [["C", "2i", 0.0102, 0.4878, 0.3464], ["C", "2i", 0.0918, 0.0054, 0.6675], ["C", "2i", 0.1707, 0.3584, 0.4307], ["C", "2i", 0.1674, 0.5881, 0.1498], ["C", "2i", 0.2618, 0.1189, 0.7915], ["C", "2i", 0.3575, 0.6985, 0.9513], ["C", "2i", 0.3605, 0.6853, 0.2816], ["C", "2i", 0.3766, 0.2148, 0.0951], ["C", "2i", 0.4557, 0.2217, 0.8066], ["C", "2i", 0.4648, 0.2306, 0.912], ["H", "2i", 0.0274, 0.2844, 0.4942], ["H", "2i", 0.1035, 0.4459, 0.6089], ["H", "2i", 0.1241, 0.9548, 0.3286], ["H", "2i", 0.1361, 0.5569, 0.6923], ["H", "2i", 0.1106, 0.8866, 0.7269], ["H", "2i", 0.1485, 0.0066, 0.5837], ["H", "2i", 0.1722, 0.0848, 0.0141], ["H", "2i", 0.176, 0.7692, 0.9159], ["H", "2i", 0.2072, 0.292, 0.1056], ["H", "2i", 0.3206, 0.4004, 0.4696], ["H", "2i", 0.3533, 0.5893, 0.9403], ["H", "2i", 0.4117, 0.1696, 0.6319], ["H", "2i", 0.4025, 0.1194, 0.1745], ["O", "2i", -0.0003, 0.5144, 0.127], ["O", "2i", 0.0942, 0.0462, 0.8691], ["O", "2i", 0.3443, 0.6802, 0.3798], ["N", "2i", 0.1867, 0.5903, 0.2559], ["N", "2i", 0.274, 0.1038, 0.6912], ["N", "2i", 0.3224, 0.1582, 0.0075], ["N", "2i", 0.3552, 0.6754, 0.0707], ["Cl", "2i", 0.3705, 0.2397, 0.3667]], "relaxed_in": "r²SCAN+rVV10", "starting_structure": "a measured one from the Crystallography Open Database"}, "ground_state": {"method": "r²SCAN+rVV10", "program": "our DFT code", "energy_above_hull_meV_per_atom": 187, "magnetic_order": "none"}, "notes_on_the_results": {"notes": ["The remaining notes are on the crystal's structure and ground state.", "Its volume ends 7% smaller than in the measured structure from which it began. The calculation leaves out thermal and zero-point expansion."]}, "run_times": {"this_property": ["Our DFT code, r²SCAN+rVV10 single point with Bader charges (62 atoms, 84 k-points): 41 s on 16 vCPUs (AMD EPYC)."]}}